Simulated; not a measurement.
{"material": "amorphous SiO₂/largely crystalline HfO₂ with an oxide layer of 75% Mo and 25% Ba", "family": "dipole layers between amorphous silica and largely crystalline hafnia", "design": {"dopant": "Mo", "codopant": "Ba", "share": 25}, "added_cations_1e14_per_cm2": {"Ba": 1.81, "Mo": 5.44}, "method": "Learned potentials made this structure. NEP89 quenched the two films, and PET-MAD relaxed them, and then, with every mass set to 25 u, melted the middle of the stack at 5000 K, held it at 3200 K for 4.5 ps, cooled it to 1400 K in 9 ps and then to 100 K, and relaxed it. r²SCAN at 500 eV (PAW, Γ point, dipole correction) then relaxed it for up to 12 steps, towards 0.12 eV/Å. Atoms tagged 0 stayed where the potentials put them, and those tagged 2 moved as one body. The undoped stacks' and crystalline oxides' values were calculated beforehand in the DFT code, with the same PAW files. A threshold shift is the vacuum step of a blank, which is the same stack with a layer of HfO₂, less this stack's.", "check_against_measurements": "This method missed its check: for six elements, differences between mean shifts were 0.32 V off, where 0.25 was allowed and predicting no change gives 0.44. That supports a large change's direction, and not its size. The other quantities are unchecked. No measured shift was compared for Ba. No measured shift was compared for Mo.", "limits": "There is no silicon channel, gate metal or fixed charge, and the layer was put at the interface by hand. The potentials have no explicit long-range electrostatics. PET-MAD's energies favour large dipoles more than r²SCAN's do, so it probably exaggerates differences between layers. The slab's free faces can set its gap. The melt's height is fixed by an assumed volume for each oxide, which the added thickness mostly repeats.", "note": "This is one small glass. Its step scatters from glass to glass by 0.6 to 1.2 V, depending on the layer, so only the mean of many is a prediction. A state's shares are as the DFT code divides it among the atoms, and another division would give other shares.", "zero_of_the_shifts": "The blank only adds HfO₂ to HfO₂, which should shift nothing, yet its vacuum step lies 0.26 ± 0.05 V from that of the stack with no layer, for an unknown cause. So the zero of these shifts is unsure by about that much, and those from the blank were mostly more negative than the measured ones.", "threshold_shift_of_all_cells_V": {"mean": -0.727, "standard_error": 0.089, "cells": 125, "mean_from_the_stack_with_no_layer": -0.458}, "r2SCAN": {"vacuum_step_hafnia_less_silica_eV": -1.294, "slab_gap_eV": 2.393, "highest_filled_state_shares": {"Si": 0.0, "O": 0.94, "Hf": 0.06, "Ba": 0.0, "Mo": 0.0}, "lowest_empty_state_shares": {"Si": 0.0, "O": 0.36, "Hf": 0.03, "Ba": 0.0, "Mo": 0.61}, "threshold_shift_V": -0.18, "largest_force_left_eV_per_angstrom": 0.109, "dopants": {"Ba": {"effective_coordination_number": 7.02, "oxygen_bond_angstrom": 2.8, "share_of_its_oxygens_on_Si": 0.07, "share_of_its_oxygens_on_Hf": 0.53}, "Mo": {"effective_coordination_number": 4.07, "oxygen_bond_angstrom": 1.796, "share_of_its_oxygens_on_Si": 0.0, "share_of_its_oxygens_on_Hf": 0.43}}, "Si_O_Si_bridges": 48, "oxygens_on_one_Si": 0, "O_O_bonds": 0}, "structure_from_the_learned_potentials": {"cell_angstrom": [10.5, 10.5, 31.0], "elements": "Si Si O O O O O Si O O Si O O O Si O O O Si O O Si Si O O O O Si O O O O Si O Si O Si O Si O O O O O Si O Si Si Si O O Si Si O O O O O O Si O O O O O Si O Si Si O Si O O O O Hf O Hf Hf Hf O O O O O O Hf Hf Hf O O O Hf Hf Hf O O O O O Hf O O O O Hf Hf O O Hf O Hf O O O Hf Hf O O O Hf Hf O O Hf O Hf Hf O Hf O Hf O O O O O O O O O O O O Ba Mo Mo O O O O O O O O O O O O Ba O O Mo O O O O O Mo Mo O Mo", "tags": "0001110101000000110010010001101100011110110111111000000001011011000101102221221221121121121221121121222211112222121212121211112221221111111122221111111111111111111111111111", "positions_angstrom": [[7.484, 8.54, 6.414], [7.099, 0.85, 6.402], [1.597, 6.34, 6.072], [5.489, 0.451, 12.094], [5.51, 4.251, 12.394], [8.284, 10.48, 11.663], [4.735, 9.194, 9.08], [1.886, 8.938, 11.864], [6.748, 2.186, 5.536], [0.326, 0.86, 11.231], [2.865, 2.581, 6.539], [6.34, 3.605, 7.647], [8.898, 7.745, 6.46], [1.711, 3.65, 6.102], [1.023, 4.974, 6.713], [5.766, 0.5, 7.302], [2.91, 4.945, 12.444], [8.091, 4.806, 12.156], [5.43, 6.338, 6.177], [4.28, 2.982, 5.899], [7.104, 2.418, 11.328], [6.027, 9.98, 8.553], [9.657, 0.68, 8.233], [9.935, 3.127, 11.641], [5.428, 6.012, 7.792], [2.886, 7.628, 8.028], [1.308, 4.886, 8.315], [3.996, 3.834, 11.999], [1.656, 6.236, 10.5], [9.919, 5.189, 6.521], [6.638, 0.354, 9.748], [7.05, 0.728, 16.958], [6.574, 5.019, 8.429], [10.076, 2.051, 9.027], [5.82, 3.424, 6.106], [1.653, 2.931, 10.324], [6.899, 0.802, 11.269], [3.616, 2.325, 12.644], [1.746, 6.044, 12.118], [6.456, 7.503, 5.748], [3.581, 1.105, 10.343], [9.817, 5.175, 10.171], [7.07, 8.876, 7.962], [2.122, 7.531, 12.679], [6.831, 4.028, 11.462], [6.59, 4.722, 10.009], [9.646, 4.709, 11.714], [3.883, 0.828, 11.926], [9.769, 10.152, 11.023], [3.097, 2.569, 8.138], [2.08, 8.963, 5.942], [1.762, 10.338, 6.773], [2.645, 7.499, 6.424], [8.332, 1.097, 7.422], [2.472, 10.2, 8.216], [7.482, 9.965, 5.602], [10.321, 6.966, 8.472], [2.512, 8.771, 10.392], [4.007, 6.961, 5.734], [0.567, 5.847, 9.388], [2.815, 10.196, 12.486], [2.395, 1.121, 6.018], [9.532, 10.031, 9.4], [4.046, 3.659, 10.38], [0.201, 0.15, 7.102], [9.241, 6.435, 7.351], [7.943, 5.784, 8.042], [0.206, 2.284, 10.515], [3.154, 8.936, 8.95], [0.229, 9.003, 11.695], [3.091, 2.534, 9.716], [5.884, 4.93, 5.45], [5.618, 4.149, 23.534], [5.62, 7.65, 23.527], [8.145, 0.656, 23.728], [0.142, 7.556, 21.42], [8.142, 7.654, 23.725], [4.361, 0.649, 25.111], [2.804, 2.577, 20.022], [9.611, 4.152, 25.123], [2.891, 7.646, 23.718], [6.8, 5.864, 21.91], [9.524, 4.433, 19.714], [0.37, 0.662, 23.53], [8.778, 2.623, 17.87], [1.578, 5.925, 21.927], [4.362, 4.147, 25.117], [5.832, 0.75, 21.371], [0.511, 0.848, 21.274], [5.651, 2.401, 25.491], [2.47, 5.074, 15.112], [0.367, 4.15, 23.54], [9.611, 7.653, 25.112], [8.361, 2.617, 19.868], [0.215, 4.238, 21.434], [3.212, 2.395, 25.546], [9.581, 2.48, 21.505], [0.926, 9.408, 21.745], [0.403, 9.404, 25.474], [5.704, 9.01, 17.68], [1.779, 9.4, 24.007], [0.369, 7.648, 23.529], [2.895, 0.653, 23.721], [3.212, 9.397, 25.532], [6.848, 4.227, 19.696], [8.154, 6.152, 20.268], [5.54, 4.111, 21.37], [0.259, 1.358, 16.241], [8.461, 5.908, 25.545], [9.614, 0.654, 25.114], [5.622, 0.66, 23.532], [1.775, 2.4, 24.02], [2.167, 0.69, 20.227], [5.65, 9.401, 25.479], [6.971, 1.045, 19.605], [7.027, 5.902, 24.016], [2.892, 5.976, 20.253], [8.142, 4.153, 23.737], [6.936, 2.47, 21.817], [3.212, 5.902, 25.542], [5.369, 7.559, 21.415], [7.03, 9.404, 24.015], [1.637, 2.527, 21.84], [3.574, 7.898, 20.679], [10.445, 5.809, 18.04], [1.7, 6.68, 17.095], [4.36, 7.647, 25.106], [1.775, 5.897, 24.019], [8.464, 9.403, 25.543], [5.535, 5.423, 18.361], [0.401, 5.904, 25.491], [7.027, 2.404, 24.022], [6.414, 9.358, 21.866], [0.27, 5.497, 12.6], [0.077, 8.812, 14.688], [4.302, 5.715, 21.701], [6.187, 6.862, 19.68], [9.52, 5.813, 21.814], [4.441, 2.281, 21.262], [1.942, 2.192, 18.177], [8.463, 2.402, 25.55], [5.651, 5.901, 25.483], [0.403, 2.399, 25.494], [2.891, 4.149, 23.734], [2.406, 9.151, 18.604], [9.702, 8.182, 15.996], [6.544, 0.661, 15.183], [8.628, 6.379, 18.335], [9.919, 6.418, 16.049], [10.394, 8.806, 17.472], [4.248, 4.252, 19.65], [1.666, 4.266, 19.943], [8.92, 7.956, 20.626], [7.851, 8.528, 15.783], [4.809, 10.337, 19.862], [4.123, 7.406, 15.66], [5.614, 9.574, 14.958], [3.812, 6.482, 18.401], [6.318, 6.409, 16.716], [3.002, 2.517, 15.625], [7.912, 0.844, 14.211], [0.966, 6.89, 19.611], [3.192, 6.027, 16.358], [0.406, 4.027, 17.184], [5.46, 1.977, 14.879], [6.351, 6.973, 14.037], [4.321, 4.586, 16.836], [4.393, 0.94, 17.467], [5.716, 0.13, 18.266], [0.084, 2.285, 17.664], [10.162, 1.318, 19.404], [6.156, 7.736, 15.503]]}, "structure_after_r2SCAN": {"cell_angstrom": [10.5, 10.5, 31.0], "elements": "Si Si O O O O O Si O O Si O O O Si O O O Si O O Si Si O O O O Si O O O O Si O Si O Si O Si O O O O O Si O Si Si Si O O Si Si O O O O O O Si O O O O O Si O Si Si O Si O O O O Hf O Hf Hf Hf O O O O O O Hf Hf Hf O O O Hf Hf Hf O O O O O Hf O O O O Hf Hf O O Hf O Hf O O O Hf Hf O O O Hf Hf O O Hf O Hf Hf O Hf O Hf O O O O O O O O O O O O Ba Mo Mo O O O O O O O O O O O O Ba O O Mo O O O O O Mo Mo O Mo", "tags": "0001110101000000110010010001101100011110110111111000000001011011000101102221221221121121121221121121222211112222121212121211112221221111111122221111111111111111111111111111", "positions_angstrom": [[7.484, 8.54, 6.414], [7.099, 0.85, 6.402], [1.597, 6.34, 6.072], [5.474, 0.452, 12.095], [5.5, 4.263, 12.392], [8.28, 10.504, 11.677], [4.735, 9.194, 9.08], [1.878, 8.94, 11.856], [6.748, 2.186, 5.536], [0.323, 0.863, 11.23], [2.865, 2.581, 6.539], [6.34, 3.605, 7.647], [8.898, 7.745, 6.46], [1.711, 3.65, 6.102], [1.023, 4.974, 6.713], [5.766, 0.5, 7.302], [2.896, 4.943, 12.472], [8.082, 4.8, 12.15], [5.43, 6.338, 6.177], [4.28, 2.982, 5.899], [7.076, 2.422, 11.316], [6.027, 9.98, 8.553], [9.657, 0.68, 8.233], [9.925, 3.124, 11.633], [5.428, 6.012, 7.792], [2.886, 7.628, 8.028], [1.308, 4.886, 8.315], [3.986, 3.84, 12.007], [1.65, 6.22, 10.508], [9.919, 5.189, 6.521], [6.633, 0.344, 9.754], [6.97, 0.873, 17.081], [6.574, 5.019, 8.429], [10.076, 2.051, 9.027], [5.82, 3.424, 6.106], [1.648, 2.937, 10.326], [6.884, 0.803, 11.278], [3.616, 2.334, 12.639], [1.736, 6.042, 12.126], [6.456, 7.503, 5.748], [3.58, 1.121, 10.343], [9.816, 5.171, 10.17], [7.07, 8.876, 7.962], [2.103, 7.534, 12.677], [6.817, 4.03, 11.457], [6.581, 4.727, 10.007], [9.635, 4.704, 11.71], [3.876, 0.838, 11.925], [9.758, 10.162, 11.032], [3.097, 2.569, 8.138], [2.08, 8.963, 5.942], [1.762, 10.338, 6.773], [2.645, 7.499, 6.424], [8.332, 1.097, 7.422], [2.472, 10.2, 8.216], [7.482, 9.965, 5.602], [10.321, 6.966, 8.472], [2.502, 8.761, 10.386], [4.007, 6.961, 5.734], [0.565, 5.843, 9.39], [2.81, 10.197, 12.47], [2.395, 1.121, 6.018], [9.523, 10.042, 9.407], [4.029, 3.682, 10.386], [0.201, 0.15, 7.102], [9.241, 6.435, 7.351], [7.943, 5.784, 8.042], [0.205, 2.285, 10.513], [3.154, 8.936, 8.95], [0.221, 9.01, 11.694], [3.088, 2.548, 9.718], [5.884, 4.93, 5.45], [5.525, 4.262, 23.735], [5.527, 7.762, 23.728], [8.053, 0.769, 23.929], [0.089, 7.673, 21.622], [8.05, 7.767, 23.926], [4.268, 0.762, 25.312], [2.737, 2.69, 20.22], [9.518, 4.264, 25.324], [2.798, 7.759, 23.919], [6.733, 5.976, 22.101], [9.458, 4.554, 19.913], [0.278, 0.775, 23.731], [8.74, 2.754, 18.045], [1.504, 6.04, 22.118], [4.27, 4.26, 25.318], [5.771, 0.865, 21.545], [0.449, 0.954, 21.456], [5.558, 2.514, 25.692], [2.49, 5.244, 15.232], [0.274, 4.262, 23.741], [9.519, 7.765, 25.313], [8.308, 2.747, 20.042], [0.141, 4.344, 21.634], [3.119, 2.508, 25.747], [9.504, 2.588, 21.694], [0.868, 9.52, 21.949], [0.31, 9.517, 25.675], [5.633, 9.148, 17.847], [1.687, 9.513, 24.208], [0.276, 7.761, 23.73], [2.802, 0.765, 23.922], [3.12, 9.51, 25.733], [6.781, 4.338, 19.877], [8.108, 6.293, 20.465], [5.481, 4.223, 21.58], [0.233, 1.528, 16.406], [8.369, 6.02, 25.746], [9.522, 0.766, 25.316], [5.529, 0.772, 23.733], [1.683, 2.512, 24.221], [2.112, 0.8, 20.431], [5.558, 9.513, 25.68], [6.909, 1.177, 19.773], [6.935, 6.015, 24.217], [2.841, 6.079, 20.459], [8.05, 4.266, 23.938], [6.857, 2.587, 22.014], [3.12, 6.015, 25.744], [5.307, 7.665, 21.623], [6.937, 9.517, 24.216], [1.559, 2.641, 22.027], [3.523, 8.009, 20.874], [10.421, 5.969, 18.217], [1.67, 6.804, 17.251], [4.267, 7.76, 25.307], [1.682, 6.01, 24.22], [8.371, 9.516, 25.744], [5.477, 5.531, 18.57], [0.309, 6.017, 25.692], [6.934, 2.516, 24.223], [6.337, 9.47, 22.056], [0.261, 5.486, 12.601], [-0.035, 8.972, 14.798], [4.233, 5.826, 21.921], [6.121, 6.968, 19.879], [9.455, 5.935, 22.007], [4.381, 2.389, 21.435], [1.898, 2.327, 18.358], [8.371, 2.515, 25.751], [5.558, 6.014, 25.684], [0.31, 2.512, 25.694], [2.799, 4.261, 23.935], [2.434, 9.247, 18.813], [9.66, 8.365, 16.162], [6.434, 0.72, 15.32], [8.619, 6.553, 18.542], [9.875, 6.602, 16.238], [10.41, 9.021, 17.59], [4.182, 4.382, 19.869], [1.603, 4.38, 20.144], [8.866, 8.097, 20.84], [7.792, 8.714, 16.038], [4.752, 10.468, 20.029], [4.108, 7.55, 15.858], [5.53, 9.623, 15.104], [3.763, 6.601, 18.591], [6.294, 6.517, 16.931], [2.906, 2.665, 15.787], [7.753, 0.889, 14.276], [0.924, 7.024, 19.796], [3.171, 6.157, 16.532], [0.365, 4.169, 17.39], [5.306, 1.992, 14.987], [6.418, 7.056, 14.274], [4.25, 4.698, 17.037], [4.337, 1.081, 17.644], [5.666, 0.269, 18.432], [0.042, 2.417, 17.851], [10.118, 1.448, 19.587], [6.148, 7.839, 15.719]]}, "run_times": ["melt and quench of 2 cells with the learned potential PET-MAD, 64 runs (172 atoms): 2,215 to 5,011 s each on 4 vCPUs (AMD EPYC, Intel Xeon).", "r²SCAN relaxation, 128 runs (172 atoms): 112 to 2,247 s each on 16 vCPUs (AMD EPYC, Intel Xeon).", "HSE06 single point, 4 runs (172 atoms): 556 to 752 s each on 16 vCPUs (AMD EPYC, Intel Xeon)."]}